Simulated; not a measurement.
{"material": "amorphous SiO₂/largely crystalline HfO₂ with an oxide layer of 75% Tc and 25% Ge", "family": "dipole layers between amorphous silica and largely crystalline hafnia", "design": {"dopant": "Ge", "codopant": "Tc", "share": 75}, "added_cations_1e14_per_cm2": {"Ge": 1.81, "Tc": 5.44}, "method": "Learned potentials made this structure. NEP89 quenched the two films, and PET-MAD relaxed them, and then, with every mass set to 25 u, melted the middle of the stack at 5000 K, held it at 3200 K for 4.5 ps, cooled it to 1400 K in 9 ps and then to 100 K, and relaxed it. r²SCAN at 500 eV (PAW, Γ point, dipole correction) then relaxed it for up to 12 steps, towards 0.12 eV/Å. Atoms tagged 0 stayed where the potentials put them, and those tagged 2 moved as one body. The undoped stacks' and crystalline oxides' values were calculated beforehand in the DFT code, with the same PAW files. A threshold shift is the vacuum step of a blank, which is the same stack with a layer of HfO₂, less this stack's. In trials with Tc alone, no chain of bonds joined the silica to the hafnia in 8 of 11 cells. The shift of such a cell is that of two separate faces with the oxide between them, and not of a bonded gate stack.", "check_against_measurements": "This method missed its check: for six elements, differences between mean shifts were 0.32 V off, where 0.25 was allowed and predicting no change gives 0.44. That supports a large change's direction, and not its size. The other quantities are unchecked. No measured shift was compared for Ge. No measured shift was compared for Tc.", "limits": "There is no silicon channel, gate metal or fixed charge, and the layer was put at the interface by hand. The potentials have no explicit long-range electrostatics. PET-MAD's energies favour large dipoles more than r²SCAN's do, so it probably exaggerates differences between layers. The slab's free faces can set its gap. The melt's height is fixed by an assumed volume for each oxide, which the added thickness mostly repeats.", "note": "This is one small glass. Its step scatters from glass to glass by 0.6 to 1.2 V, depending on the layer, so only the mean of many is a prediction. A state's shares are as the DFT code divides it among the atoms, and another division would give other shares.", "zero_of_the_shifts": "The blank only adds HfO₂ to HfO₂, which should shift nothing, yet its vacuum step lies 0.26 ± 0.05 V from that of the stack with no layer, for an unknown cause. So the zero of these shifts is unsure by about that much, and those from the blank were mostly more negative than the measured ones.", "r2SCAN": {"vacuum_step_hafnia_less_silica_eV": -1.702, "slab_gap_eV": 0.349, "highest_filled_state_shares": {"Si": 0.0, "O": 0.31, "Hf": 0.04, "Tc": 0.64, "Ge": 0.0}, "lowest_empty_state_shares": {"Si": 0.0, "O": 0.47, "Hf": 0.04, "Tc": 0.49, "Ge": 0.0}, "threshold_shift_V": -0.231, "largest_force_left_eV_per_angstrom": 0.134, "dopants": {"Ge": {"effective_coordination_number": 3.92, "oxygen_bond_angstrom": 1.745, "share_of_its_oxygens_on_Si": 0.38, "share_of_its_oxygens_on_Hf": 0.5}, "Tc": {"effective_coordination_number": 3.94, "oxygen_bond_angstrom": 1.742, "share_of_its_oxygens_on_Si": 0.0, "share_of_its_oxygens_on_Hf": 0.58}}, "Si_O_Si_bridges": 45, "oxygens_on_one_Si": 6, "O_O_bonds": 1}, "structure_from_the_learned_potentials": {"cell_angstrom": [10.5, 10.5, 32.0], "elements": "Si O O O O Si Si O O O Si O Si O O Si Si O Si Si O O O O O O O Si O O Si O O O O O O O Si O Si Si O O Si O Si O O O O Si O O O O Si O O O Si O O Si O O Si O O Si Si Si O Hf Hf O O O O O O O O Hf O Hf O O O O O Hf O Hf O Hf O O O O O Hf Hf O O Hf Hf O O O O O Hf Hf O O O O Hf Hf O O O O Hf Hf O O O O Hf Hf O O Hf Hf O Hf Hf O O O Hf O O O O O O O Tc O O O O O Tc Ge Tc O Tc O O O Ge O O Tc O O Tc O O O O O O", "tags": "000001011011011100101010101100101100001101100101011011011110000110100100221222121111112221212121122121112212111222111122122112111222222112212211111111111111111111111111111111111", "positions_angstrom": [[2.89, 8.423, 6.012], [7.888, 6.806, 6.36], [8.286, 2.009, 7.338], [9.665, 8.575, 5.864], [4.387, 8.602, 5.436], [9.405, 1.161, 12.694], [6.776, 9.222, 8.893], [4.146, 3.35, 10.038], [0.299, 4.828, 13.111], [8.072, 8.752, 8.029], [0.246, 9.296, 12.18], [0.14, 5.744, 10.602], [1.938, 3.24, 7.079], [7.292, 0.021, 9.7], [8.42, 6.34, 13.571], [9.099, 5.499, 10.148], [1.843, 8.073, 8.553], [3.144, 2.26, 6.599], [8.232, 7.319, 12.303], [1.388, 6.0, 6.553], [6.223, 2.101, 10.768], [4.971, 0.527, 5.846], [1.704, 8.707, 12.547], [1.742, 9.541, 5.654], [8.712, 3.992, 10.753], [8.966, 5.626, 8.548], [8.137, 6.555, 10.874], [8.84, 2.564, 15.455], [0.643, 9.047, 8.011], [0.4, 2.81, 6.774], [0.49, 1.038, 10.288], [2.182, 4.626, 6.316], [4.213, 7.97, 11.878], [8.804, 4.186, 15.14], [7.006, 9.18, 5.601], [5.868, 2.868, 6.291], [1.496, 6.551, 8.085], [10.315, 5.756, 6.256], [2.642, 7.754, 11.626], [6.091, 8.234, 9.985], [8.16, 8.385, 6.435], [6.778, 0.645, 11.114], [8.143, 3.998, 12.106], [10.125, 0.452, 6.384], [8.85, 5.644, 6.924], [2.063, 1.484, 10.252], [0.329, 9.528, 6.474], [2.256, 8.094, 10.087], [4.987, 1.571, 8.35], [7.97, 0.64, 12.178], [2.289, 6.239, 12.013], [9.874, 1.693, 7.356], [0.335, 9.981, 10.701], [5.571, 10.206, 11.658], [2.157, 7.042, 5.576], [6.83, 8.09, 12.505], [5.647, 8.59, 11.518], [1.893, 3.83, 11.285], [9.567, 8.214, 12.186], [5.635, 9.435, 7.766], [4.702, 1.822, 6.757], [6.578, 3.609, 8.652], [3.113, 8.473, 7.629], [1.13, 5.155, 11.755], [4.631, 1.247, 14.373], [1.97, 3.516, 8.664], [2.563, 3.032, 10.077], [10.328, 1.296, 8.84], [8.047, 4.34, 6.46], [5.496, 2.677, 9.458], [7.188, 3.207, 7.182], [5.518, 9.542, 6.153], [3.542, 2.12, 24.736], [0.041, 0.649, 26.129], [3.829, 0.421, 18.985], [7.037, 2.119, 24.741], [5.286, 4.607, 26.506], [5.292, 7.048, 26.557], [5.304, 8.77, 22.822], [5.293, 9.856, 26.502], [0.022, 2.325, 20.402], [5.302, 1.862, 19.131], [8.506, 3.463, 22.774], [3.624, 10.043, 22.319], [8.88, 8.824, 22.901], [1.917, 2.484, 21.123], [0.038, 4.647, 24.549], [0.036, 7.371, 24.744], [0.046, 9.898, 24.545], [7.194, 8.778, 21.033], [1.794, 9.854, 26.5], [5.42, 7.786, 20.958], [3.539, 4.648, 24.55], [3.592, 4.775, 22.497], [0.039, 2.122, 24.743], [7.042, 4.924, 22.43], [2.167, 6.092, 22.669], [3.539, 7.368, 24.746], [8.787, 4.607, 26.505], [1.615, 8.817, 22.874], [7.044, 7.367, 24.738], [5.3, 2.262, 21.238], [0.08, 1.699, 18.31], [4.984, 0.459, 17.152], [1.793, 1.795, 26.552], [3.542, 0.649, 26.127], [8.629, 2.362, 21.127], [8.785, 7.051, 26.564], [7.038, 1.137, 21.045], [6.921, 3.704, 20.727], [8.473, 6.242, 22.562], [3.545, 9.893, 24.546], [7.04, 5.901, 26.133], [8.788, 3.237, 25.031], [5.354, 3.534, 22.904], [9.136, 5.153, 19.769], [1.514, 0.755, 22.345], [2.978, 9.117, 18.164], [7.038, 0.651, 26.132], [8.789, 8.487, 25.029], [5.238, 0.787, 22.719], [1.787, 4.603, 26.505], [8.793, 9.86, 26.497], [2.039, 3.352, 22.868], [6.935, 1.559, 17.887], [1.789, 8.484, 25.029], [0.587, 6.475, 18.168], [10.288, 9.497, 20.961], [0.345, 7.073, 20.808], [5.287, 1.8, 26.559], [5.288, 3.239, 25.031], [5.292, 8.485, 25.03], [1.783, 7.046, 26.558], [7.04, 9.897, 24.548], [0.035, 5.899, 26.134], [7.053, 10.201, 22.473], [3.718, 3.599, 20.858], [1.79, 3.237, 25.029], [3.536, 5.899, 26.136], [4.796, 9.77, 20.356], [8.787, 1.8, 26.558], [7.04, 4.645, 24.55], [8.857, 7.528, 21.206], [5.173, 6.07, 22.115], [3.473, 1.141, 20.976], [7.026, 6.316, 20.402], [5.278, 7.703, 18.778], [0.305, 3.801, 18.048], [2.039, 1.422, 18.891], [10.319, 10.435, 13.239], [3.661, 7.478, 18.15], [7.415, 2.022, 16.027], [7.36, 6.206, 17.7], [9.173, 2.103, 13.945], [9.987, 2.021, 16.45], [9.2, 8.178, 16.255], [0.005, 10.135, 22.525], [1.767, 7.429, 21.725], [9.006, 9.04, 17.667], [4.254, 9.111, 15.039], [0.277, 5.147, 19.153], [3.248, 8.198, 21.144], [2.915, 6.41, 19.225], [1.417, 4.605, 20.339], [9.097, 4.736, 13.496], [8.882, 7.971, 19.009], [3.657, 6.817, 16.618], [4.067, 0.201, 15.555], [8.996, 0.839, 22.509], [5.216, 5.004, 18.756], [6.881, 5.123, 18.882], [7.387, 3.61, 18.147], [2.437, 0.52, 15.867], [10.213, 1.854, 11.467], [7.553, 10.009, 17.572], [8.632, 1.559, 18.969], [10.381, 10.094, 17.912]]}, "structure_after_r2SCAN": {"cell_angstrom": [10.5, 10.5, 32.0], "elements": "Si O O O O Si Si O O O Si O Si O O Si Si O Si Si O O O O O O O Si O O Si O O O O O O O Si O Si Si O O Si O Si O O O O Si O O O O Si O O O Si O O Si O O Si O O Si Si Si O Hf Hf O O O O O O O O Hf O Hf O O O O O Hf O Hf O Hf O O O O O Hf Hf O O Hf Hf O O O O O Hf Hf O O O O Hf Hf O O O O Hf Hf O O O O Hf Hf O O Hf Hf O Hf Hf O O O Hf O O O O O O O Tc O O O O O Tc Ge Tc O Tc O O O Ge O O Tc O O Tc O O O O O O", "tags": "000001011011011100101010101100101100001101100101011011011110000110100100221222121111112221212121122121112212111222111122122112111222222112212211111111111111111111111111111111111", "positions_angstrom": [[2.89, 8.423, 6.012], [7.888, 6.806, 6.36], [8.286, 2.009, 7.338], [9.665, 8.575, 5.864], [4.387, 8.602, 5.436], [9.427, 1.224, 12.703], [6.776, 9.222, 8.893], [4.155, 3.362, 10.041], [0.351, 4.928, 13.08], [8.072, 8.752, 8.029], [0.241, 9.346, 12.173], [0.162, 5.828, 10.584], [1.938, 3.24, 7.079], [7.312, 0.013, 9.714], [8.452, 6.452, 13.553], [9.12, 5.552, 10.141], [1.843, 8.073, 8.553], [3.144, 2.26, 6.599], [8.219, 7.396, 12.27], [1.388, 6.0, 6.553], [6.243, 2.125, 10.754], [4.971, 0.527, 5.846], [1.669, 8.704, 12.558], [1.742, 9.541, 5.654], [8.765, 4.047, 10.769], [8.966, 5.626, 8.548], [8.139, 6.592, 10.864], [8.996, 2.762, 15.438], [0.643, 9.047, 8.011], [0.4, 2.81, 6.774], [0.5, 1.072, 10.284], [2.182, 4.626, 6.316], [4.196, 8.061, 11.901], [8.959, 4.356, 15.102], [7.006, 9.18, 5.601], [5.868, 2.868, 6.291], [1.496, 6.551, 8.085], [10.315, 5.756, 6.256], [2.64, 7.803, 11.622], [6.069, 8.262, 9.996], [8.16, 8.385, 6.435], [6.807, 0.678, 11.111], [8.198, 4.064, 12.118], [10.125, 0.452, 6.384], [8.85, 5.644, 6.924], [2.078, 1.504, 10.259], [0.329, 9.528, 6.474], [2.258, 8.131, 10.085], [4.987, 1.571, 8.35], [7.985, 0.712, 12.194], [2.349, 6.268, 11.973], [9.874, 1.693, 7.356], [0.362, 10.021, 10.701], [5.587, 10.264, 11.665], [2.157, 7.042, 5.576], [6.81, 8.135, 12.501], [5.632, 8.651, 11.52], [1.89, 3.868, 11.256], [9.527, 8.311, 12.129], [5.635, 9.435, 7.766], [4.702, 1.822, 6.757], [6.578, 3.609, 8.652], [3.113, 8.473, 7.629], [1.166, 5.215, 11.711], [5.138, 2.226, 14.376], [1.97, 3.516, 8.664], [2.574, 3.047, 10.071], [10.328, 1.296, 8.84], [8.047, 4.34, 6.46], [5.497, 2.684, 9.45], [7.188, 3.207, 7.182], [5.518, 9.542, 6.153], [3.641, 2.885, 24.729], [0.141, 1.415, 26.122], [3.964, 1.096, 18.947], [7.137, 2.884, 24.734], [5.386, 5.372, 26.499], [5.392, 7.813, 26.55], [5.392, 9.489, 22.805], [5.393, 10.622, 26.495], [0.186, 3.006, 20.368], [5.379, 2.535, 19.148], [8.586, 4.206, 22.734], [3.726, 10.75, 22.29], [8.932, 9.611, 22.907], [2.04, 3.168, 21.169], [0.138, 5.413, 24.542], [0.135, 8.136, 24.737], [0.146, 10.664, 24.538], [7.282, 9.491, 21.02], [1.894, 10.619, 26.493], [5.511, 8.49, 20.944], [3.638, 5.413, 24.544], [3.698, 5.501, 22.499], [0.139, 2.887, 24.736], [7.143, 5.657, 22.417], [2.262, 6.798, 22.656], [3.639, 8.134, 24.74], [8.887, 5.372, 26.498], [1.776, 9.554, 22.851], [7.143, 8.132, 24.731], [5.387, 2.964, 21.233], [0.221, 2.2, 18.319], [5.144, 1.184, 17.105], [1.893, 2.56, 26.546], [3.642, 1.414, 26.12], [8.762, 3.116, 21.086], [8.885, 7.817, 26.557], [7.158, 1.874, 21.028], [6.969, 4.405, 20.696], [8.572, 6.971, 22.643], [3.645, 10.659, 24.539], [7.139, 6.666, 26.126], [8.887, 4.002, 25.024], [5.46, 4.264, 22.896], [9.215, 5.307, 19.79], [1.7, 1.464, 22.383], [3.235, 9.859, 17.889], [7.138, 1.417, 26.125], [8.889, 9.252, 25.022], [5.332, 1.503, 22.697], [1.887, 5.369, 26.498], [8.893, 10.625, 26.49], [2.125, 4.096, 22.864], [7.036, 2.162, 17.967], [1.888, 9.25, 25.022], [0.358, 6.953, 18.21], [10.381, 10.308, 20.926], [0.388, 7.82, 20.897], [5.387, 2.565, 26.552], [5.388, 4.004, 25.024], [5.392, 9.25, 25.023], [1.883, 7.811, 26.552], [7.14, 10.662, 24.541], [0.134, 6.665, 26.128], [7.169, 10.939, 22.455], [3.795, 4.301, 20.866], [1.89, 4.003, 25.022], [3.636, 6.664, 26.129], [4.878, 10.441, 20.332], [8.887, 2.565, 26.551], [7.14, 5.41, 24.543], [8.955, 8.269, 21.316], [5.262, 6.787, 22.091], [3.58, 1.827, 20.934], [7.196, 6.94, 20.456], [5.386, 8.344, 18.797], [0.524, 4.275, 17.881], [2.156, 1.971, 18.825], [10.331, 10.485, 13.24], [3.91, 8.228, 17.856], [7.583, 2.325, 16.102], [7.478, 6.79, 17.807], [9.227, 2.161, 13.967], [10.177, 2.306, 16.434], [9.151, 8.786, 16.352], [0.125, 10.877, 22.496], [1.861, 8.141, 21.721], [9.038, 9.576, 17.811], [4.68, 10.05, 14.738], [0.301, 5.524, 19.063], [3.336, 8.821, 21.041], [2.868, 7.14, 18.584], [1.545, 5.34, 20.231], [9.155, 4.871, 13.452], [8.957, 8.461, 19.104], [4.228, 7.73, 16.298], [4.437, 1.083, 15.38], [9.108, 1.599, 22.491], [5.251, 5.734, 18.885], [6.919, 5.714, 18.962], [7.289, 4.215, 18.102], [2.785, 1.387, 15.518], [10.232, 1.896, 11.465], [7.6, 10.548, 17.872], [8.771, 2.249, 18.971], [10.435, 10.581, 18.07]]}, "run_times": ["melt and quench of 2 cells with the learned potential PET-MAD, 64 runs (177 atoms): 2,318 to 9,558 s each on 4 vCPUs (AMD EPYC, Intel Xeon).", "r²SCAN relaxation, 124 runs (177 atoms): 171 to 2,116 s each on 16 vCPUs (AMD EPYC, Intel Xeon).", "HSE06 single point, 3 runs (177 atoms): 938 to 993 s each on 16 vCPUs (AMD EPYC)."]}